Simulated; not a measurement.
{"material": "amorphous SiO₂/largely crystalline HfO₂ with an oxide layer of 75% Gd and 25% Ca", "family": "dipole layers between amorphous silica and largely crystalline hafnia", "design": {"dopant": "Gd", "codopant": "Ca", "share": 25}, "added_cations_1e14_per_cm2": {"Ca": 1.81, "Gd": 5.44}, "method": "Learned potentials made this structure. NEP89 quenched the two films, and PET-MAD relaxed them, and then, with every mass set to 25 u, melted the middle of the stack at 5000 K, held it at 3200 K for 4.5 ps, cooled it to 1400 K in 9 ps and then to 100 K, and relaxed it. r²SCAN in VASP at 420 eV (PAW, Γ point, dipole correction) then relaxed it for up to 12 steps, towards 0.12 eV/Å. Atoms tagged 0 stayed where the potentials put them, and those tagged 2 moved as one body. A threshold shift is the vacuum step of a blank, which is the same stack with a layer of HfO₂, less this stack's. The learned potential is poor for open 4f shells, so it melted Y in place of Gd, and only the DFT relaxation tells the two apart. There Gd is trivalent, with its 4f electrons held in the core, so their levels are left out of the gap. Our DFT code has no PAW file of Eu, Gd or Yb with 4f in the core, so VASP calculated these cells. The undoped ones are our DFT code's.", "check_against_measurements": "This method missed its check: for six elements, differences between mean shifts were 0.32 V off, where 0.25 was allowed and predicting no change gives 0.44. That supports a large change's direction, and not its size. The other quantities are unchecked. No measured shift was compared for Ca. Measured with Gd alone, in other stacks: about −0.35 V from a cap of unknown dose, though +0.11 V without the gate's silicon overlayer (Caraveo-Frescas et al., Applied Physics Letters, 2012).", "limits": "There is no silicon channel, gate metal or fixed charge, and the layer was put at the interface by hand. The potentials have no explicit long-range electrostatics. PET-MAD's energies favour large dipoles more than r²SCAN's do, so it probably exaggerates differences between layers. The slab's free faces can set its gap. The melt's height is fixed by an assumed volume for each oxide, which the added thickness mostly repeats.", "note": "This is one small glass. Its step scatters from glass to glass by 0.6 to 1.2 V, depending on the layer, so only the mean of many is a prediction. A state's shares are of its weight inside VASP's PAW spheres, and another division would give other shares.", "zero_of_the_shifts": "The blank only adds HfO₂ to HfO₂, which should shift nothing, yet its vacuum step lies 0.26 ± 0.05 V from that of the stack with no layer, for an unknown cause. So the zero of these shifts is unsure by about that much, and those from the blank were mostly more negative than the measured ones.", "threshold_shift_of_all_cells_V": {"mean": -0.67, "standard_error": 0.079, "cells": 127, "mean_from_the_stack_with_no_layer": -0.409}, "r2SCAN": {"vacuum_step_hafnia_less_silica_eV": 0.643, "slab_gap_eV": 3.49, "highest_filled_state_shares": {"O": 0.93, "Si": 0.0, "Hf": 0.07, "Gd": 0.0, "Ca": 0.0}, "lowest_empty_state_shares": {"O": 0.47, "Si": 0.23, "Hf": 0.11, "Gd": 0.16, "Ca": 0.03}, "threshold_shift_V": -1.995, "largest_force_left_eV_per_angstrom": 0.259, "dopants": {"Ca": {"effective_coordination_number": 4.91, "oxygen_bond_angstrom": 2.386, "share_of_its_oxygens_on_Si": 0.33, "share_of_its_oxygens_on_Hf": 0.89}, "Gd": {"effective_coordination_number": 5.63, "oxygen_bond_angstrom": 2.284, "share_of_its_oxygens_on_Si": 0.11, "share_of_its_oxygens_on_Hf": 0.89}}, "Si_O_Si_bridges": 45, "oxygens_on_one_Si": 6, "O_O_bonds": 0}, "structure_from_the_learned_potentials": {"cell_angstrom": [10.5, 10.5, 29.0], "elements": "O O O O Si O O Si O Si O Si O O O O O Si Si O O Si Si Si O Si O O O Si O O O Si Si O O O Si O Si O O Si O Si O O Si O O O O O Si O O O O O O Si O Si Si O O O Si O O Si O O Hf O O O O O Hf O Hf Hf O O O Hf Hf O Hf Hf O O Hf Hf O O O O O O O O O Hf O O Hf Hf O O O O O O O Hf O O O Hf Hf Hf O Hf Hf O O O Hf O O O Hf O O O Hf O Hf O Hf O O O Gd O O O O Gd Ca O O Gd Gd O Ca Gd O O Gd", "tags": "1110101011001110101010100111111101010000011100000000000110011100111100011122121222121121222221111111221212212122121121211121112222122112211121221111111111111111111", "positions_angstrom": [[3.53, 5.591, 11.992], [7.616, 8.354, 9.69], [9.866, 2.517, 12.092], [5.884, 2.443, 5.63], [0.938, 2.632, 11.603], [0.564, 1.267, 5.545], [7.288, 1.41, 12.324], [8.22, 1.629, 8.43], [8.585, 6.012, 9.625], [3.283, 4.518, 10.861], [4.979, 0.571, 7.395], [3.121, 4.092, 7.813], [6.263, 9.336, 11.758], [0.621, 9.493, 9.727], [3.141, 6.104, 15.526], [8.508, 2.124, 5.39], [1.1, 10.158, 12.357], [9.2, 8.319, 6.007], [1.463, 8.228, 9.158], [8.0, 7.351, 5.401], [5.675, 1.052, 9.906], [5.835, 0.018, 8.648], [6.667, 7.988, 10.953], [1.862, 1.843, 8.907], [3.276, 1.653, 5.761], [4.401, 7.832, 9.173], [8.371, 2.147, 9.936], [3.322, 4.877, 9.255], [9.858, 5.667, 11.834], [0.402, 6.866, 11.591], [7.574, 4.33, 11.643], [0.934, 6.927, 10.036], [7.012, 6.582, 7.678], [8.333, 5.647, 11.221], [3.934, 6.487, 6.3], [2.985, 8.347, 9.737], [9.583, 1.3, 7.627], [5.411, 6.386, 5.605], [4.66, 1.943, 6.58], [0.157, 7.94, 5.358], [6.974, 6.236, 6.077], [9.189, 0.091, 11.224], [3.185, 1.564, 9.821], [8.687, 1.606, 11.408], [1.915, 0.639, 7.815], [9.534, 1.0, 6.023], [1.792, 3.168, 7.945], [2.84, 7.321, 5.44], [8.152, 7.243, 8.638], [7.395, 0.229, 8.242], [2.162, 9.77, 5.554], [4.149, 7.168, 7.741], [7.429, 4.682, 5.758], [3.195, 5.057, 6.525], [1.643, 8.293, 5.937], [1.879, 2.296, 12.91], [5.263, 7.241, 10.449], [9.048, 9.944, 5.756], [7.467, 2.858, 7.672], [5.012, 4.537, 14.384], [4.451, 3.333, 11.125], [6.104, 0.21, 12.643], [4.41, 3.12, 7.669], [1.981, 0.748, 6.17], [4.48, 1.755, 10.735], [0.789, 1.83, 10.147], [5.334, 9.074, 8.858], [1.714, 4.002, 11.132], [7.337, 3.072, 6.064], [9.196, 7.953, 7.61], [1.437, 8.235, 7.534], [0.04, 9.741, 11.215], [7.209, 0.355, 19.262], [1.305, 5.886, 18.449], [2.183, 0.411, 23.214], [0.43, 6.81, 23.638], [7.399, 5.724, 19.658], [2.186, 9.658, 21.63], [2.692, 8.02, 17.576], [5.684, 9.665, 21.626], [9.182, 0.412, 23.212], [5.683, 7.138, 21.827], [0.512, 8.751, 13.936], [5.683, 0.415, 23.211], [4.043, 8.419, 20.021], [1.399, 7.053, 12.875], [5.683, 1.888, 21.821], [3.924, 2.082, 17.734], [7.434, 8.252, 22.11], [7.434, 4.369, 23.583], [5.682, 5.664, 23.215], [0.434, 2.997, 22.112], [3.934, 4.369, 23.587], [0.348, 3.544, 19.951], [7.382, 7.061, 18.14], [8.972, 4.976, 16.104], [5.661, 2.9, 17.577], [7.97, 3.825, 14.868], [8.699, 8.625, 17.394], [3.372, 1.105, 15.809], [0.433, 4.367, 23.584], [9.184, 7.133, 21.818], [9.129, 6.017, 17.905], [7.436, 6.812, 23.637], [7.311, 8.314, 19.846], [7.434, 3.002, 22.11], [2.183, 7.13, 21.824], [5.162, 7.795, 14.917], [3.932, 8.25, 22.114], [9.02, 4.478, 19.426], [7.433, 9.62, 23.585], [0.432, 9.617, 23.581], [7.564, 3.148, 19.853], [2.183, 1.88, 21.823], [7.406, 6.479, 15.881], [0.547, 8.255, 19.973], [3.931, 6.81, 23.642], [2.372, 7.437, 19.472], [9.184, 1.883, 21.823], [5.636, 5.921, 17.685], [3.831, 2.937, 19.76], [2.174, 4.207, 19.365], [3.932, 3.001, 22.112], [5.282, 5.978, 15.738], [3.514, 5.706, 19.679], [2.339, 0.706, 14.176], [2.182, 5.661, 23.216], [5.682, 4.416, 21.629], [3.932, 1.56, 23.638], [3.934, 9.619, 23.587], [1.49, 6.529, 16.563], [7.432, 1.562, 23.636], [9.18, 9.661, 21.627], [0.63, 0.24, 14.945], [5.684, 9.607, 19.389], [9.184, 4.41, 21.626], [0.433, 1.559, 23.642], [2.495, 3.431, 17.544], [9.742, 10.07, 16.389], [8.013, 0.411, 16.07], [9.183, 5.663, 23.21], [9.134, 8.971, 14.41], [0.434, 8.247, 22.109], [2.185, 4.409, 21.631], [8.99, 3.562, 17.546], [7.444, 6.91, 11.861], [7.168, 8.853, 15.385], [2.789, 9.28, 14.23], [4.672, 0.985, 12.199], [5.996, 10.365, 14.164], [0.666, 8.194, 15.845], [5.56, 4.528, 19.397], [3.766, 7.593, 13.039], [10.047, 8.274, 11.8], [4.301, 0.166, 18.241], [3.971, 9.303, 16.426], [6.625, 3.531, 13.374], [0.343, 5.266, 15.459], [2.562, 4.609, 13.964], [9.203, 9.581, 19.441], [5.931, 8.691, 17.476], [9.913, 0.561, 18.044], [7.685, 1.83, 17.784]]}, "structure_after_r2SCAN": {"cell_angstrom": [10.5, 10.5, 29.0], "elements": "O O O O Si O O Si O Si O Si O O O O O Si Si O O Si Si Si O Si O O O Si O O O Si Si O O O Si O Si O O Si O Si O O Si O O O O O Si O O O O O O Si O Si Si O O O Si O O Si O O Hf O O O O O Hf O Hf Hf O O O Hf Hf O Hf Hf O O Hf Hf O O O O O O O O O Hf O O Hf Hf O O O O O O O Hf O O O Hf Hf Hf O Hf Hf O O O Hf O O O Hf O O O Hf O Hf O Hf O O O Gd O O O O Gd Ca O O Gd Gd O Ca Gd O O Gd", "tags": "1110101011001110101010100111111101010000011100000000000110011100111100011122121222121121222221111111221212212122121121211121112222122112211121221111111111111111111", "positions_angstrom": [[3.486, 5.4, 12.058], [7.589, 8.347, 9.679], [9.844, 2.486, 12.054], [5.884, 2.443, 5.63], [0.901, 2.64, 11.515], [0.564, 1.267, 5.545], [7.25, 1.339, 12.238], [8.22, 1.629, 8.43], [8.583, 6.011, 9.611], [3.232, 4.452, 10.842], [4.979, 0.571, 7.395], [3.121, 4.092, 7.813], [6.258, 9.309, 11.768], [0.574, 9.493, 9.574], [3.374, 6.238, 15.252], [8.508, 2.124, 5.39], [1.181, 10.212, 12.097], [9.2, 8.319, 6.007], [1.458, 8.22, 9.132], [8.0, 7.351, 5.401], [5.672, 1.034, 9.911], [5.835, 0.018, 8.648], [6.656, 7.967, 10.953], [1.862, 1.843, 8.907], [3.276, 1.653, 5.761], [4.385, 7.834, 9.177], [8.352, 2.165, 9.919], [3.345, 4.886, 9.239], [9.861, 5.678, 11.799], [0.412, 6.855, 11.478], [7.578, 4.3, 11.599], [0.922, 6.882, 9.916], [7.012, 6.582, 7.678], [8.333, 5.626, 11.205], [3.934, 6.487, 6.3], [2.971, 8.356, 9.731], [9.583, 1.3, 7.627], [5.411, 6.386, 5.605], [4.66, 1.943, 6.58], [0.157, 7.94, 5.358], [6.974, 6.236, 6.077], [9.164, 0.071, 11.131], [3.162, 1.483, 9.801], [8.671, 1.575, 11.37], [1.915, 0.639, 7.815], [9.534, 1.0, 6.023], [1.792, 3.168, 7.945], [2.84, 7.321, 5.44], [8.152, 7.243, 8.638], [7.395, 0.229, 8.242], [2.162, 9.77, 5.554], [4.149, 7.168, 7.741], [7.429, 4.682, 5.758], [3.195, 5.057, 6.525], [1.643, 8.293, 5.937], [1.926, 2.328, 12.745], [5.244, 7.232, 10.446], [9.048, 9.944, 5.756], [7.467, 2.858, 7.672], [5.197, 4.447, 14.42], [4.423, 3.279, 11.044], [6.051, 0.189, 12.611], [4.41, 3.12, 7.669], [1.981, 0.748, 6.17], [4.447, 1.718, 10.703], [0.742, 1.78, 10.09], [5.319, 9.078, 8.854], [1.639, 3.965, 10.898], [7.337, 3.072, 6.064], [9.196, 7.953, 7.61], [1.437, 8.235, 7.534], [0.034, 9.758, 11.065], [7.501, 0.412, 18.855], [1.588, 5.947, 18.116], [2.496, 0.408, 22.782], [0.744, 6.807, 23.206], [7.747, 5.774, 19.252], [2.499, 9.655, 21.198], [2.933, 8.113, 17.214], [5.997, 9.662, 21.194], [9.495, 0.409, 22.78], [5.996, 7.135, 21.395], [0.752, 8.803, 13.666], [5.996, 0.412, 22.778], [4.364, 8.461, 19.592], [1.466, 7.104, 12.676], [5.996, 1.885, 21.388], [4.218, 2.168, 17.328], [7.747, 8.249, 21.678], [7.747, 4.366, 23.151], [5.996, 5.661, 22.783], [0.748, 2.994, 21.68], [4.247, 4.366, 23.154], [0.676, 3.563, 19.521], [7.701, 7.136, 17.783], [9.296, 5.053, 15.788], [5.934, 2.996, 17.141], [8.295, 3.797, 14.671], [8.942, 8.726, 16.975], [3.576, 1.291, 15.398], [0.746, 4.364, 23.151], [9.497, 7.13, 21.385], [9.488, 6.136, 17.518], [7.749, 6.809, 23.205], [7.619, 8.371, 19.446], [7.747, 2.999, 21.677], [2.496, 7.127, 21.392], [5.426, 7.789, 14.576], [4.245, 8.247, 21.682], [9.358, 4.543, 19.058], [7.747, 9.617, 23.153], [0.745, 9.614, 23.148], [7.895, 3.205, 19.447], [2.496, 1.878, 21.39], [7.66, 6.477, 15.566], [0.859, 8.284, 19.556], [4.244, 6.807, 23.21], [2.692, 7.489, 19.108], [9.497, 1.88, 21.39], [5.884, 6.107, 17.421], [4.078, 2.947, 19.283], [2.472, 4.264, 18.937], [4.246, 2.998, 21.68], [5.527, 6.053, 15.519], [3.808, 5.735, 19.286], [2.603, 0.71, 13.802], [2.496, 5.658, 22.783], [5.996, 4.413, 21.196], [4.246, 1.558, 23.206], [4.248, 9.616, 23.155], [1.713, 6.678, 16.278], [7.745, 1.559, 23.203], [9.494, 9.658, 21.195], [0.931, 0.298, 14.66], [5.993, 9.671, 19.002], [9.497, 4.407, 21.194], [0.746, 1.556, 23.209], [2.842, 3.594, 17.02], [9.967, 10.197, 15.973], [8.244, 0.525, 15.625], [9.496, 5.66, 22.777], [9.378, 9.105, 14.066], [0.747, 8.244, 21.677], [2.498, 4.406, 21.199], [9.343, 3.661, 17.207], [7.446, 6.891, 11.846], [7.433, 8.867, 15.067], [2.973, 9.271, 13.919], [4.581, 0.909, 12.162], [5.978, 10.459, 14.16], [0.815, 8.28, 15.571], [5.882, 4.562, 18.999], [3.798, 7.337, 12.994], [10.081, 8.279, 11.632], [4.646, 0.269, 17.821], [4.283, 9.4, 16.035], [6.756, 3.396, 13.398], [0.694, 5.268, 15.197], [2.805, 4.19, 14.463], [9.533, 9.674, 19.028], [6.231, 8.75, 17.113], [10.173, 0.703, 17.601], [7.98, 1.926, 17.376]]}, "run_times": ["melt and quench of 2 cells with the learned potential PET-MAD, 64 runs (163 atoms): 2,271 to 5,568 s each on 4 vCPUs (AMD EPYC, Intel Xeon).", "r²SCAN relaxation in VASP, 127 runs (163 atoms): 936 to 10,244 s each on 16 vCPUs (AMD EPYC, Intel Xeon).", "HSE06 single point in VASP, 4 runs (163 atoms): 1,462 to 2,427 s each on 16 vCPUs (AMD EPYC, Intel Xeon)."]}